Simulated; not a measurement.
{"subject": "α-Ga₂O₃ with Ce on 3.12% of the Ga sites (1.3×10²¹ cm⁻³)", "series": ["Dopants on 3.12% of the Ga sites of α-Ga₂O₃ (1.3×10²¹ cm⁻³)", "Ce on Ga in α-Ga₂O₃"], "host": {"name": "α-Ga₂O₃", "space_group": "R-3c", "conventional_vectors_ang": {"a": [4.986, 0.0, 0.0], "b": [-2.493, 4.318, 0.0], "c": [0.0, 0.0, 13.444]}, "about": "Its lattice was relaxed beforehand in our DFT code, with r²SCAN.", "conduction_edge_at": "Γ", "valence_edge_at": "0.45 of the way from Γ to X"}, "cell": {"about": "One neutral dopant in a periodic cell with the undoped lattice, so the dopants form an ordered array, all of them substitutional, with no pairs, clusters or compensating defects. It doesn't show whether so much can be dissolved, or how much of it would be active in a real sample. In particular, one neutral dopant can't form a negative DX centre by taking another's electron.", "formula": "Ga31O48Ce", "nearest_dopants_apart_ang": 10.0, "vectors_ang": [[4.986, 8.635, 0.0], [4.986, -8.635, 0.0], [-4.986, -2.878, -8.962]]}, "structure": {"method": "r²SCAN in VASP 6.6.1 (our patched build), on a k-mesh of 3×3×3, through Γ, with our own optimiser. PBEsol first relaxed 6 starts with no symmetry in a cell of 80 atoms: the dopant on its site, with its neighbours moved out or in, with a bond broken in either of two ways, and shaken. r²SCAN then relaxed the lowest few there, each with the symmetry that it nearly had, and the best once more with no symmetry and a bond stretched. A form with less symmetry is taken only if it's lower by about 0.03 eV. In r²SCAN, a dopant whose valence differs from the replaced atom's began with a moment, and unless one is given lost it, or was lower without it. A hybrid's own relaxation, which wasn't run, might trap a carrier that this leaves free.", "site": "Ga site, beside 6 O", "point_group": "3", "keeps_the_site's_symmetry": true, "dopant's_move_ang": 0.44, "bonds_ang": ["O 2.164", "O 2.164", "O 2.164", "O 2.463", "O 2.463", "O 2.463"], "the_replaced_atom's_bonds_ang": ["O 1.927", "O 1.927", "O 1.927", "O 2.071", "O 2.071", "O 2.071"], "atoms_near_the_dopant_ang": ["Ce 0.000 0.000 0.000", "O -2.123 0.110 -0.404", "O 1.157 1.783 -0.404", "O 0.966 -1.894 -0.404", "O -0.751 -1.389 1.891", "O -0.827 1.344 1.891", "O 1.578 0.044 1.891", "O 1.685 -0.109 -2.508", "O -0.748 1.513 -2.508", "O -0.936 -1.404 -2.508", "Ga 2.544 1.495 1.065", "Ga -2.567 1.456 1.065", "Ga 0.023 -2.951 1.065", "Ga 0.000 0.000 3.182", "Ga -2.571 -1.513 -1.250", "Ga -0.025 2.983 -1.250", "Ga 2.596 -1.470 -1.250", "O -1.493 -2.862 -0.374", "O -1.732 2.724 -0.374", "O 3.225 0.138 -0.374", "Ga -2.563 1.417 -1.809", "Ga 2.509 1.511 -1.809", "Ga 0.054 -2.929 -1.809", "Ga 0.000 0.000 -3.456", "Ga -2.487 -1.447 2.670", "Ga -0.010 2.877 2.670", "Ga 2.497 -1.430 2.670", "O -3.502 -0.005 1.886", "O 1.747 3.035 1.886", "O 1.755 -3.030 1.886"]}, "lattice_strain": {"method": "r²SCAN in VASP 6.6.1 (our patched build): the doped cell's stress, less the undoped cell's and corrected for the plane waves' cutoff and the forces left on its atoms, over the host's stiffness. This is the strain that would free the cell, to first order, averaged over the dopant's orientations. It includes the free carriers' own effect. The bands below are at the undoped lattice, and the gap's further change is the undoped host's under this strain, in r²SCAN.", "known_error": "Against measured lattices, for 17 dopants in Si, Ge, diamond, GaAs, GaSb and two oxides, the median error in the strain over the dopants' density was 0.25 Å³, or 9%, with every sign right, which passed our check. In those oxides, Nb's in SrTiO₃ was 1% too large, and Sn's in In₂O₃ 37% too small. It has no layered host. ", "mean_linear_strain_percent": 0.631, "by_axis_percent": {"across c": 0.89, "along c": 0.114}, "linear_strain_over_the_dopants'_density_ang3": 4.87, "gap's_further_change_eV": -0.222}, "bands": {"method": "Each method is a self-consistent run in VASP 6.6.1 (our patched build) on the structure above, with a Gaussian smearing of 0.08 eV and no spin–orbit coupling. Our own script unfolds its orbitals by projecting them on the host's Bloch states. A doped cell's band edge is where most of the weight of the host's edge state has gone, so the dopant's own states may lie in the gap beyond it. Where the dopant splits degenerate states, an edge or valley is the mean of those that fold onto one k-point of the cell. Changes are from the same cell with no dopant, and an edge's own shift is against the mean potential at the cores of the host's atoms beyond the dopant's neighbours. A share on an atom is that of the weight within all the atoms' spheres. Carriers count as free where over half of their orbital (or 35%, if that gives a whole number of them) lies on the host's few states nearest the edge, or nearly all on its nearest dozen, and the edge itself holds some. Two filled orbitals that share one such state evenly count as one. The plane waves reach 430 eV, with the PAW files Ce_GW, Ga_d_GW and O_GW. The undoped host's Fermi surface for that many carriers comes from fine k-meshes of its primitive cell, in the same method, at 0 K, and gives the rigid bands' values. The unfolded band's shift and slope at one pair of k-points then give the values with the dopant, and those with the same carriers in a uniform background in its place. Those points lie away from the array's Bragg planes, on HSE06's surface for the nearest of 0.5, 1, 2 or 3 carriers in the cell. An ordered array also slows an orbital just by mixing in the host's states that it folds nearby, as a random alloy wouldn't. So the slope is divided by that which the same mixture of up to 14 of the nearest would have in the rigid bands. The Fermi level and the edges keep the array's repulsion between those states, except among nearly level ones, whose mean is taken. The optical mass is ne²/ε₀ωp², with ωp unscreened, so a measured plasma edge lies lower by about √ε∞. It has no enhancement by phonons. None of these functionals has the carriers' dynamical screening, which narrows a real doped crystal's gap, and only the hybrid has part of their exchange. The array folds host states near the conduction edge onto each other, and the dopant's self-consistent potential mixes them. The scattering potential is the root-mean-square matrix element between those that first become nearly level, about 1.31 eV from the edge and 0.70 Å⁻¹ apart, times the cell's volume. Where a second band is nearly level at the same wavevector, the mean includes the element with it too, which may be zero by symmetry. In the Born approximation the rate of scattering between them goes as its square. It isn't a mobility, and says nothing of scattering between other states. It's left out where the dopant mixes them strongly with further levels. Levels are from the doped cell's valence edge, and their ranges are over the k-points that were run. The dopant's own are the states with over a quarter of their weight on it, within the energies that were looked at. For these levels, an edge that isn't well defined is taken as the undoped cell's, aligned by the potential at the cores, or, in a cell with no free carriers or partly filled band, as its lowest empty level, if that is higher.", "known_error": "The masses missed our check against measured plasma energies: for 10 pairs of host and dopant, HSE06's median error was 32%, and the meta-GGAs' 19 to 34%. In HSE06, Mo in In₂O₃ got no mass, and counts as a miss. P in Ge was within 1%, Sn in In₂O₃ about 10% too light, C in GaAs 45% too heavy, and Nb in SrTiO₃ 65% too light. Two labs' masses for Al in ZnO themselves differ by a factor of 1.8. The rise of the absorption edge, or of the Fermi level over the valence edge, missed our check: for 10 donors in oxides and GaN, HSE06's was always above the measured one, by a median of 0.24 eV, or 82%, and the meta-GGAs' by 0.23 to 0.29 eV. It had the right order in 39 of the 41 pairs of one lab's samples that differ by over 0.05 eV. The gap's narrowing by carriers missed our check: for Si in β-Ga₂O₃ and Zn in GaAs, HSE06 gave only about 12% of that inferred from measurements, and the meta-GGAs about 5%. Which of a dopant's carriers are bound, and its own levels, weren't checked against measurements, and one dopant in a cell can't be a mixture of charge states. Mo on 6.25% of In₂O₃'s In sites has no free electrons here in HSE06, though measured Mo-doped films have 2 to 5×10²⁰ cm⁻³. In our tests on F in ZnO and Al in Si, a cutoff of 620 eV with finer grids moved the meta-GGAs' change of gap, Fermi level and mass by at most 1%. For Al in 54 atoms of Si, a finer k-mesh moved HSE06's by 3%, 1% and under 1%. The array's shape matters. For 147 dopants in two shapes of cell, scaled to one concentration, r²SCAN's change of gap differed by a median of 0.012 eV (28% of it), and for one in ten by over 0.04 eV, or more than its own size. Between two shapes of cell, for 120 donors and acceptors in r²SCAN, the dopant's effect on the Fermi level differed by a median of 0.006 eV (2% of its depth), and for one in ten by over 0.04 eV (9%). Its effect on the mass differed by under 4% of the mass for nine in ten. ", "HSE06, a screened hybrid": {"k_mesh": "2×2×2, shifted off Γ", "spin": "It was started with a moment, and the array's moments are all parallel. An edge's level is the two spins' mean.", "outcome": "It gives no free carriers.", "moment_bohr_magnetons": {"cell": 1.0, "in_the_dopant's_sphere": 0.93, "in_its_neighbours'": -0.02}, "undoped_gap_eV": 4.616, "conduction_edge": {"shift_eV": 0.135, "weight_kept_percent": 93, "on_the_dopant_percent": 0.4, "minority_spin_over_majority_eV": 0.001}, "valence_edge": {"note": "It isn't well defined, since the dopant spreads its weight over levels that lie well apart.", "split_in_the_majority_spin_between": [{"shift_eV": -0.054, "weight_percent": 26}, {"shift_eV": -0.011, "weight_percent": 39}, {"shift_eV": 0.035, "weight_percent": 20}]}, "gap_between_the_cell's_filled_and_empty_bands_at_the_k_points_run_eV": 1.037, "conduction_band_at_the_level_that_one_electron_for_each_dopant_would_reach": {"slope_over_the_undoped_band's": 1.0, "with_only_the_seven_nearest_put_down_to_the_array": 0.99, "with_the_array's_own_slowing": 0.98, "weight_kept_percent": 94, "on_the_dopant_percent": 0.5, "on_the_replaced_atom_when_undoped_percent": 1.6}, "scattering_potential_for_electrons_eV_ang3": 59.0, "impurity_bands_in_the_gap": [{"spin": "majority", "mean_eV": 0.18, "range_eV": [0.04, 0.28], "filled_percent": 100, "on_the_dopant_percent": 7, "on_its_neighbours_percent": 46, "can_hold_electrons": 2}, {"spin": "minority", "mean_eV": 0.2, "range_eV": [0.05, 0.3], "filled_percent": 100, "on_the_dopant_percent": 8, "on_its_neighbours_percent": 48, "can_hold_electrons": 2}, {"spin": "majority", "mean_eV": 3.71, "range_eV": [3.71, 3.71], "filled_percent": 100, "on_the_dopant_percent": 98, "on_its_neighbours_percent": 1, "can_hold_electrons": 1}], "dopant's_own_levels": [{"shell": "f", "lies": "in the gap", "spin": "majority", "mean_eV": 3.71, "range_eV": [3.71, 3.71], "filled_percent": 100, "on_the_dopant_percent": 98}], "energies_looked_at_eV": [-1.2, 8.3]}, "r²SCAN, a meta-GGA": {"k_mesh": "3×3×3, through Γ", "spin": "It was started with a moment, and the array's moments are all parallel. An edge's level is the two spins' mean.", "outcome": "States that aren't host-like lie at the Fermi level and pin it, so each dopant gives about 0.22 free electrons to the host's conduction band, or 2.9×10²⁰ cm⁻³. That is our estimate of what the band holds once it has one Fermi level with those states, whose own levels are held fixed. The run's coarse k-mesh counts 0.09. It's more sensitive still to the dopant's bonds, which are r²SCAN's in every method. ", "undoped_gap_eV": 3.513, "conduction_edge": {"shift_eV": 0.129, "weight_kept_percent": 92, "on_the_dopant_percent": 0.7, "minority_spin_over_majority_eV": 0.005}, "valence_edge": {"note": "It isn't well defined, since the dopant spreads its weight over levels that lie well apart."}, "free_electrons": {"with_the_dopant": {"fermi_level_above_the_conduction_edge_eV": 0.533}, "undoped_with_rigid_bands": {"fermi_level_above_the_conduction_edge_eV": 0.554, "optical_mass_in_electron_masses": 0.323, "optical_mass_by_axis": {"across c": 0.32, "along c": 0.331}, "unscreened_plasma_energy_eV": 1.1, "states_at_the_fermi_level_per_eV_cm3": 8.8e+20}, "rigid_bands'_change_with_spin_orbit_coupling": {"fermi_level's_depth_eV": 0.0, "optical_mass_percent": 0}}, "conduction_band_at_the_level_that_one_electron_for_each_dopant_would_reach": {"slope_over_the_undoped_band's": 0.97, "with_only_the_seven_nearest_put_down_to_the_array": 0.96, "with_the_array's_own_slowing": 0.95, "weight_kept_percent": 89, "on_the_dopant_percent": 3.6, "mostly_in_its_shell": "f", "on_the_replaced_atom_when_undoped_percent": 1.6}, "scattering_potential_for_electrons_eV_ang3": 49.0, "impurity_bands_in_the_gap": [{"spin": "majority", "mean_eV": 0.15, "range_eV": [0.01, 0.25], "filled_percent": 100, "on_the_dopant_percent": 7, "on_its_neighbours_percent": 43, "can_hold_electrons": 2}, {"spin": "minority", "mean_eV": 0.18, "range_eV": [0.03, 0.27], "filled_percent": 100, "on_the_dopant_percent": 7, "on_its_neighbours_percent": 45, "can_hold_electrons": 2}], "dopant's_own_levels": [{"shell": "f", "lies": "in the conduction band", "spin": "majority", "mean_eV": 4.16, "range_eV": [4.14, 4.16], "filled_percent": 91, "on_the_dopant_percent": 97}, {"shell": "f", "lies": "in the conduction band", "spin": "majority", "mean_eV": 5.33, "range_eV": [5.25, 5.46], "filled_percent": 0, "on_the_dopant_percent": 90}, {"shell": "f", "lies": "in the conduction band", "spin": "majority", "mean_eV": 5.89, "range_eV": [5.84, 5.97], "filled_percent": 0, "on_the_dopant_percent": 89}, {"shell": "f", "lies": "in the conduction band", "spin": "minority", "mean_eV": 6.03, "range_eV": [5.84, 6.14], "filled_percent": 0, "on_the_dopant_percent": 91}, {"shell": "f", "lies": "in the conduction band", "spin": "minority", "mean_eV": 6.71, "range_eV": [6.5, 6.88], "filled_percent": 0, "on_the_dopant_percent": 62}], "energies_looked_at_eV": [-1.2, 7.1], "notes": ["The sampled k-points lie too far beyond this Fermi surface to give a mass with the dopant."]}, "TASK, a meta-GGA made for band gaps": {"k_mesh": "3×3×3, through Γ", "spin": "It was started with a moment, and the array's moments are all parallel. An edge's level is the two spins' mean.", "outcome": "States that aren't host-like lie at the Fermi level and pin it, so each dopant gives about 0.12 free electrons to the host's conduction band, or 1.6×10²⁰ cm⁻³. That is our estimate of what the band holds once it has one Fermi level with those states, whose own levels are held fixed. The run's coarse k-mesh counts 0.07. It's more sensitive still to the dopant's bonds, which are r²SCAN's in every method. ", "moment_bohr_magnetons": {"cell": 0.93, "in_the_dopant's_sphere": 0.87, "in_its_neighbours'": -0.04}, "undoped_gap_eV": 4.579, "gap_change_eV": 0.153, "conduction_edge": {"shift_eV": 0.12, "weight_kept_percent": 91, "on_the_dopant_percent": 1.1, "minority_spin_over_majority_eV": 0.009}, "valence_edge": {"shift_eV": -0.033, "weight_kept_percent": 80, "on_the_dopant_percent": 1.4, "split_in_the_majority_spin_between": [{"shift_eV": -0.041, "weight_percent": 49}, {"shift_eV": 0.011, "weight_percent": 26}, {"shift_eV": 0.055, "weight_percent": 11}], "minority_spin_over_majority_eV": 0.002}, "free_electrons": {"with_the_dopant": {"fermi_level_above_the_conduction_edge_eV": 0.332, "fermi_level_above_the_valence_edge_eV": 5.064}, "undoped_with_rigid_bands": {"fermi_level_above_the_conduction_edge_eV": 0.349, "optical_mass_in_electron_masses": 0.325, "optical_mass_by_axis": {"across c": 0.321, "along c": 0.333}, "unscreened_plasma_energy_eV": 0.812, "states_at_the_fermi_level_per_eV_cm3": 7.1e+20}}, "conduction_band_at_the_level_that_one_electron_for_each_dopant_would_reach": {"slope_over_the_undoped_band's": 0.88, "with_only_the_seven_nearest_put_down_to_the_array": 0.87, "with_the_array's_own_slowing": 0.87, "weight_kept_percent": 76, "on_the_dopant_percent": 13.0, "mostly_in_its_shell": "f", "on_the_replaced_atom_when_undoped_percent": 1.7}, "impurity_bands_in_the_gap": [{"spin": "majority", "mean_eV": 0.25, "range_eV": [0.09, 0.34], "filled_percent": 100, "on_the_dopant_percent": 7, "on_its_neighbours_percent": 46, "can_hold_electrons": 2}, {"spin": "minority", "mean_eV": 0.28, "range_eV": [0.12, 0.38], "filled_percent": 100, "on_the_dopant_percent": 8, "on_its_neighbours_percent": 48, "can_hold_electrons": 2}], "dopant's_own_levels": [{"shell": "f", "lies": "in the conduction band", "spin": "majority", "mean_eV": 5.04, "range_eV": [5.03, 5.04], "filled_percent": 93, "on_the_dopant_percent": 98}, {"shell": "f", "lies": "in the conduction band", "spin": "majority", "mean_eV": 6.18, "range_eV": [6.01, 6.33], "filled_percent": 0, "on_the_dopant_percent": 95}, {"shell": "f", "lies": "in the conduction band", "spin": "minority", "mean_eV": 6.91, "range_eV": [6.65, 7.43], "filled_percent": 0, "on_the_dopant_percent": 88}], "energies_looked_at_eV": [-1.2, 8.2], "notes": ["The sampled k-points lie too far beyond this Fermi surface to give a mass with the dopant."]}, "LAK, a meta-GGA made for gaps and bonding": {"k_mesh": "3×3×3, through Γ", "spin": "It was started with a moment, and the array's moments are all parallel. An edge's level is the two spins' mean.", "outcome": "States that aren't host-like lie at the Fermi level and pin it, so each dopant gives about 0.07 free electrons to the host's conduction band, or 9.1×10¹⁹ cm⁻³. That is our estimate of what the band holds once it has one Fermi level with those states, whose own levels are held fixed. The run's coarse k-mesh counts 0.07. It's more sensitive still to the dopant's bonds, which are r²SCAN's in every method. ", "moment_bohr_magnetons": {"cell": 0.93, "in_the_dopant's_sphere": 0.93, "in_its_neighbours'": -0.04}, "undoped_gap_eV": 3.834, "conduction_edge": {"shift_eV": 0.133, "weight_kept_percent": 91, "on_the_dopant_percent": 1.2, "minority_spin_over_majority_eV": 0.007}, "valence_edge": {"note": "It isn't well defined, since the dopant spreads its weight over levels that lie well apart.", "split_in_the_majority_spin_between": [{"shift_eV": -0.049, "weight_percent": 34}, {"shift_eV": 0.006, "weight_percent": 51}]}, "free_electrons": {"with_the_dopant": {"fermi_level_above_the_conduction_edge_eV": 0.259}, "undoped_with_rigid_bands": {"fermi_level_above_the_conduction_edge_eV": 0.268, "optical_mass_in_electron_masses": 0.29, "optical_mass_by_axis": {"across c": 0.286, "along c": 0.297}, "unscreened_plasma_energy_eV": 0.657, "states_at_the_fermi_level_per_eV_cm3": 5.4e+20}}, "conduction_band_at_the_level_that_one_electron_for_each_dopant_would_reach": {"slope_over_the_undoped_band's": 0.97, "with_only_the_seven_nearest_put_down_to_the_array": 0.96, "with_the_array's_own_slowing": 0.95, "weight_kept_percent": 90, "on_the_dopant_percent": 3.3, "mostly_in_its_shell": "f", "on_the_replaced_atom_when_undoped_percent": 1.7}, "scattering_potential_for_electrons_eV_ang3": 54.0, "impurity_bands_in_the_gap": [{"spin": "majority", "mean_eV": 0.17, "range_eV": [0.02, 0.26], "filled_percent": 100, "on_the_dopant_percent": 7, "on_its_neighbours_percent": 44, "can_hold_electrons": 2}, {"spin": "minority", "mean_eV": 0.2, "range_eV": [0.05, 0.29], "filled_percent": 100, "on_the_dopant_percent": 7, "on_its_neighbours_percent": 47, "can_hold_electrons": 2}], "dopant's_own_levels": [{"shell": "f", "lies": "in the conduction band", "spin": "majority", "mean_eV": 4.21, "range_eV": [4.2, 4.21], "filled_percent": 93, "on_the_dopant_percent": 98}, {"shell": "f", "lies": "in the conduction band", "spin": "majority", "mean_eV": 5.67, "range_eV": [5.57, 5.77], "filled_percent": 0, "on_the_dopant_percent": 90}, {"shell": "f", "lies": "in the conduction band", "spin": "majority", "mean_eV": 6.39, "range_eV": [6.36, 6.42], "filled_percent": 0, "on_the_dopant_percent": 95}, {"shell": "f", "lies": "in the conduction band", "spin": "minority", "mean_eV": 6.58, "range_eV": [6.39, 7.26], "filled_percent": 0, "on_the_dopant_percent": 87}], "energies_looked_at_eV": [-1.2, 7.5], "notes": ["The sampled k-points lie too far beyond this Fermi surface to give a mass with the dopant."]}}, "run_times": ["PBEsol relaxation of a doped cell in VASP, 6 runs (80 atoms): 538 to 3,584 s each on 16 vCPUs (AMD EPYC, Intel Xeon).", "r²SCAN relaxation of a doped cell in VASP, 4 runs (80 atoms): 4,062 to 7,706 s each on 32 vCPUs (AMD EPYC, Intel Xeon).", "r²SCAN bands of the doped cell in VASP (80 atoms): 1,732 s on 32 vCPUs (AMD EPYC).", "r²SCAN bands of the undoped cell in VASP (80 atoms): 609 s on 32 vCPUs (AMD EPYC).", "TASK bands of the doped cell in VASP (80 atoms): 1,298 s on 32 vCPUs (Intel Xeon).", "TASK bands of the undoped cell in VASP (80 atoms): 518 s on 32 vCPUs (AMD EPYC).", "LAK bands of the doped cell in VASP (80 atoms): 1,499 s on 32 vCPUs (AMD EPYC).", "LAK bands of the undoped cell in VASP (80 atoms): 775 s on 32 vCPUs (Intel Xeon).", "HSE06 bands of the doped cell in VASP (80 atoms): 17,835 s on 32 vCPUs (Intel Xeon).", "HSE06 bands of the undoped cell in VASP (80 atoms): 6,828 s on 32 vCPUs (AMD EPYC).", "r²SCAN stress of the doped cell in VASP (80 atoms): 2,161 s on 32 vCPUs (AMD EPYC).", "r²SCAN stress of the undoped cell in VASP (80 atoms): 972 s on 16 vCPUs (AMD EPYC)."]}